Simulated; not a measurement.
{"material": "amorphous SiO₂/largely crystalline HfO₂ with an oxide layer of 50% C and 50% Ca", "family": "dipole layers between amorphous silica and largely crystalline hafnia", "design": {"dopant": "C", "codopant": "Ca", "share": 50}, "added_cations_1e14_per_cm2": {"C": 3.63, "Ca": 3.63}, "method": "Learned potentials made this structure. NEP89 quenched the two films, and PET-MAD relaxed them, and then, with every mass set to 25 u, melted the middle of the stack at 5000 K, held it at 3200 K for 4.5 ps, cooled it to 1400 K in 9 ps and then to 100 K, and relaxed it. r²SCAN at 500 eV (PAW, Γ point, dipole correction) then relaxed it for up to 12 steps, towards 0.12 eV/Å. Atoms tagged 0 stayed where the potentials put them, and those tagged 2 moved as one body. The undoped stacks' and crystalline oxides' values were calculated beforehand in the DFT code, with the same PAW files. A threshold shift is the vacuum step of a blank, which is the same stack with a layer of HfO₂, less this stack's. In trials with C alone, no chain of bonds joined the silica to the hafnia in 12 of 16 cells. The shift of such a cell is that of two separate faces with the oxide between them, and not of a bonded gate stack. About half of the carbon was free CO₂.", "check_against_measurements": "This method missed its check: for six elements, differences between mean shifts were 0.32 V off, where 0.25 was allowed and predicting no change gives 0.44. That supports a large change's direction, and not its size. The other quantities are unchecked. No measured shift was compared for C. No measured shift was compared for Ca.", "limits": "There is no silicon channel, gate metal or fixed charge, and the layer was put at the interface by hand. The potentials have no explicit long-range electrostatics. PET-MAD's energies favour large dipoles more than r²SCAN's do, so it probably exaggerates differences between layers. The slab's free faces can set its gap. The melt's height is fixed by an assumed volume for each oxide, which the added thickness mostly repeats.", "note": "This is one small glass. Its step scatters from glass to glass by 0.6 to 1.2 V, depending on the layer, so only the mean of many is a prediction. A state's shares are as the DFT code divides it among the atoms, and another division would give other shares.", "zero_of_the_shifts": "The blank only adds HfO₂ to HfO₂, which should shift nothing, yet its vacuum step lies 0.26 ± 0.05 V from that of the stack with no layer, for an unknown cause. So the zero of these shifts is unsure by about that much, and those from the blank were mostly more negative than the measured ones.", "threshold_shift_of_all_cells_V": {"mean": -0.777, "standard_error": 0.092, "cells": 124, "mean_from_the_stack_with_no_layer": -0.517}, "r2SCAN": {"vacuum_step_hafnia_less_silica_eV": 0.612, "slab_gap_eV": 3.264, "highest_filled_state_shares": {"O": 0.95, "Si": 0.0, "Hf": 0.05, "C": 0.0, "Ca": 0.0}, "lowest_empty_state_shares": {"O": 0.69, "Si": 0.22, "Hf": 0.0, "C": 0.01, "Ca": 0.08}, "threshold_shift_V": -2.473, "largest_force_left_eV_per_angstrom": 0.892, "dopants": {"C": {"effective_coordination_number": 2.48, "oxygen_bond_angstrom": 1.226, "share_of_its_oxygens_on_Si": 0.0, "share_of_its_oxygens_on_Hf": 0.4}, "Ca": {"effective_coordination_number": 3.63, "oxygen_bond_angstrom": 2.24, "share_of_its_oxygens_on_Si": 0.33, "share_of_its_oxygens_on_Hf": 0.5}}, "Si_O_Si_bridges": 46, "oxygens_on_one_Si": 4, "O_O_bonds": 0}, "structure_from_the_learned_potentials": {"cell_angstrom": [10.5, 10.5, 29.0], "elements": "O O O O Si O Si O O O O O Si O O Si Si Si O Si Si O O O Si O Si O O Si O O O Si O O O O O Si Si O O Si O O O O O Si Si O O O O O O Si Si O Si O O O Si Si O O Si O O Si O Hf Hf O O O O O O O O O O O O Hf O O Hf Hf O O O Hf Hf O O Hf O Hf Hf O Hf Hf Hf Hf O O Hf O Hf O O O O O O O O O O Hf O O O O Hf Hf Hf Hf O O O O Hf O Hf O O Hf O O O O O O O O C O Ca C Ca O Ca C O Ca O O C O", "tags": "01001111001000010100011011110001001000001110110010001011111100011010110121211222221112211222122211121112112111222212111121112122211212222221211111111111111111111111", "positions_angstrom": [[7.958, 3.794, 7.432], [5.956, 8.426, 9.854], [5.118, 6.359, 5.132], [9.864, 5.05, 5.881], [2.893, 9.643, 9.358], [0.992, 2.888, 9.698], [3.477, 4.257, 10.623], [5.254, 9.836, 11.958], [9.252, 0.925, 7.584], [0.346, 1.408, 5.451], [4.956, 4.428, 11.253], [6.62, 9.999, 7.446], [1.799, 3.466, 8.395], [5.679, 4.941, 7.221], [5.818, 0.955, 5.273], [0.139, 7.869, 11.852], [1.825, 1.175, 6.128], [5.631, 8.364, 11.467], [1.164, 7.209, 6.339], [4.845, 2.131, 5.824], [5.746, 4.946, 5.588], [6.516, 3.509, 9.553], [6.796, 2.646, 12.078], [1.703, 10.051, 6.134], [1.792, 1.881, 10.713], [4.448, 7.315, 11.995], [8.034, 6.614, 11.603], [7.49, 5.094, 11.733], [5.318, 7.782, 7.462], [0.31, 5.913, 6.913], [3.46, 8.271, 5.787], [2.944, 2.871, 11.365], [8.858, 8.914, 8.613], [5.643, 9.071, 8.395], [2.904, 8.535, 10.513], [2.117, 8.838, 8.212], [7.311, 4.863, 5.123], [4.976, 3.59, 5.072], [1.847, 2.175, 7.416], [2.095, 8.552, 6.614], [9.416, 7.527, 9.165], [10.297, 9.387, 12.302], [7.494, 0.499, 9.644], [9.296, 1.217, 5.954], [9.455, 6.861, 12.417], [3.277, 3.886, 9.035], [4.357, 10.012, 8.713], [9.771, 6.56, 7.938], [8.274, 6.768, 10.02], [6.4, 3.652, 7.905], [5.002, 7.804, 5.862], [8.697, 2.614, 5.378], [0.148, 7.732, 10.228], [8.28, 0.032, 5.405], [10.036, 0.25, 10.038], [8.892, 1.158, 12.334], [2.741, 5.689, 10.859], [8.827, 0.056, 8.923], [7.8, 1.874, 13.317], [1.607, 7.407, 12.403], [6.719, 10.214, 5.809], [3.318, 1.574, 5.55], [5.481, 2.404, 7.334], [0.928, 1.288, 11.923], [10.088, 0.378, 11.653], [8.514, 4.124, 5.936], [2.474, 0.609, 9.925], [6.064, 8.851, 5.184], [6.51, 3.96, 11.155], [6.972, 7.706, 12.134], [1.253, 4.799, 7.645], [2.925, 7.206, 11.443], [6.213, 2.421, 22.104], [8.528, 9.415, 19.793], [7.678, 2.418, 23.497], [0.023, 3.971, 16.511], [10.099, 4.166, 20.283], [0.96, 5.921, 22.108], [0.96, 9.425, 22.104], [0.963, 2.424, 22.114], [8.936, 9.434, 21.907], [3.724, 7.675, 23.863], [9.996, 0.854, 16.421], [9.912, 5.873, 18.288], [1.962, 6.131, 18.508], [6.53, 4.166, 23.926], [3.687, 9.435, 21.908], [0.764, 0.666, 18.623], [1.955, 9.223, 18.57], [3.722, 4.173, 23.874], [5.1, 7.669, 22.398], [7.682, 5.918, 23.496], [7.482, 2.29, 17.891], [1.285, 7.674, 23.916], [8.938, 2.422, 21.915], [5.094, 0.671, 22.396], [6.065, 4.106, 18.398], [1.013, 4.228, 13.822], [7.509, 0.775, 20.085], [10.344, 0.674, 22.399], [4.866, 0.592, 20.185], [9.108, 2.564, 16.427], [3.509, 9.517, 19.807], [6.535, 7.669, 23.922], [3.624, 5.776, 19.658], [6.203, 0.72, 18.494], [7.682, 9.423, 23.493], [3.405, 2.43, 19.721], [1.949, 2.377, 18.212], [10.088, 0.713, 20.267], [2.432, 5.921, 23.493], [6.21, 9.42, 22.108], [2.431, 2.422, 23.502], [8.97, 4.173, 23.87], [2.34, 4.14, 19.965], [1.278, 0.671, 23.926], [3.395, 5.392, 14.951], [2.297, 0.711, 20.046], [6.881, 0.784, 13.98], [7.552, 4.217, 19.809], [8.969, 0.67, 23.872], [4.272, 7.669, 20.173], [4.9, 4.15, 20.259], [8.613, 6.086, 19.826], [6.527, 0.671, 23.922], [4.026, 9.153, 15.926], [3.72, 0.674, 23.87], [1.282, 4.175, 23.928], [10.347, 7.674, 22.395], [8.641, 2.474, 19.872], [0.623, 7.655, 18.266], [10.346, 4.17, 22.402], [7.314, 4.572, 16.601], [8.937, 5.924, 21.911], [8.974, 7.675, 23.864], [3.69, 5.919, 21.91], [2.431, 9.426, 23.492], [3.687, 2.426, 21.916], [5.094, 4.167, 22.402], [0.195, 7.768, 16.361], [6.211, 5.917, 22.111], [0.769, 4.212, 18.576], [10.149, 7.636, 20.222], [4.616, 9.701, 18.044], [2.193, 2.366, 14.532], [5.428, 0.326, 16.386], [9.963, 9.457, 18.361], [4.899, 2.424, 18.302], [8.102, 6.614, 16.044], [7.404, 9.696, 18.055], [4.416, 5.947, 14.927], [7.216, 6.192, 18.064], [5.722, 1.043, 10.53], [1.599, 3.293, 14.193], [8.97, 9.303, 16.381], [9.986, 2.457, 18.431], [10.174, 5.872, 15.421], [7.566, 5.831, 16.87], [7.567, 7.728, 20.132], [5.038, 10.332, 14.162], [4.641, 5.388, 18.021], [8.516, 2.796, 14.432], [4.645, 9.853, 16.739], [5.435, 6.487, 14.857]]}, "structure_after_r2SCAN": {"cell_angstrom": [10.5, 10.5, 29.0], "elements": "O O O O Si O Si O O O O O Si O O Si Si Si O Si Si O O O Si O Si O O Si O O O Si O O O O O Si Si O O Si O O O O O Si Si O O O O O O Si Si O Si O O O Si Si O O Si O O Si O Hf Hf O O O O O O O O O O O O Hf O O Hf Hf O O O Hf Hf O O Hf O Hf Hf O Hf Hf Hf Hf O O Hf O Hf O O O O O O O O O O Hf O O O O Hf Hf Hf Hf O O O O Hf O Hf O O Hf O O O O O O O O C O Ca C Ca O Ca C O Ca O O C O", "tags": "01001111001000010100011011110001001000001110110010001011111100011010110121211222221112211222122211121112112111222212111121112122211212222221211111111111111111111111", "positions_angstrom": [[7.958, 3.794, 7.432], [5.94, 8.446, 9.869], [5.118, 6.359, 5.132], [9.864, 5.05, 5.881], [2.907, 9.61, 9.374], [0.964, 2.869, 9.671], [3.437, 4.176, 10.63], [4.911, 9.7, 11.96], [9.252, 0.925, 7.584], [0.346, 1.408, 5.451], [4.894, 4.324, 11.284], [6.62, 9.999, 7.446], [1.799, 3.466, 8.395], [5.679, 4.941, 7.221], [5.818, 0.955, 5.273], [0.158, 7.829, 11.844], [1.825, 1.175, 6.128], [5.528, 8.318, 11.476], [1.164, 7.209, 6.339], [4.845, 2.131, 5.824], [5.746, 4.946, 5.588], [6.506, 3.703, 9.506], [7.021, 2.754, 11.811], [1.703, 10.051, 6.134], [1.717, 1.836, 10.697], [4.459, 7.122, 11.876], [7.977, 6.724, 11.62], [7.317, 5.266, 11.762], [5.318, 7.782, 7.462], [0.31, 5.913, 6.913], [3.46, 8.271, 5.787], [2.885, 2.794, 11.357], [8.858, 8.914, 8.613], [5.643, 9.071, 8.395], [2.9, 8.442, 10.473], [2.117, 8.838, 8.212], [7.311, 4.863, 5.123], [4.976, 3.59, 5.072], [1.847, 2.175, 7.416], [2.095, 8.552, 6.614], [9.409, 7.525, 9.17], [10.376, 9.356, 12.276], [7.456, 0.501, 9.595], [9.296, 1.217, 5.954], [9.42, 6.89, 12.415], [3.274, 3.839, 9.032], [4.357, 10.012, 8.713], [9.771, 6.56, 7.938], [8.249, 6.814, 10.032], [6.4, 3.652, 7.905], [5.002, 7.804, 5.862], [8.697, 2.614, 5.378], [0.149, 7.698, 10.22], [8.28, 0.032, 5.405], [9.984, 0.254, 10.051], [8.747, 0.916, 12.389], [2.666, 5.591, 10.833], [8.803, 0.053, 8.915], [7.612, 1.865, 13.12], [1.616, 7.332, 12.381], [6.719, 10.214, 5.809], [3.318, 1.574, 5.55], [5.481, 2.404, 7.334], [0.821, 1.315, 11.924], [10.033, 0.33, 11.669], [8.514, 4.124, 5.936], [2.405, 0.537, 9.968], [6.064, 8.851, 5.184], [6.485, 4.077, 11.089], [6.956, 7.863, 12.143], [1.253, 4.799, 7.645], [2.91, 7.107, 11.396], [5.707, 2.399, 21.819], [8.042, 9.354, 19.528], [7.172, 2.397, 23.211], [-0.304, 3.919, 16.254], [9.613, 4.181, 20.0], [0.454, 5.9, 21.822], [0.454, 9.404, 21.818], [0.456, 2.403, 21.828], [8.43, 9.413, 21.621], [3.218, 7.653, 23.577], [9.591, 0.829, 16.219], [9.474, 5.844, 17.968], [1.514, 6.149, 18.273], [6.024, 4.145, 23.641], [3.181, 9.414, 21.622], [0.313, 0.636, 18.357], [1.486, 9.197, 18.31], [3.216, 4.151, 23.588], [4.594, 7.648, 22.112], [7.176, 5.896, 23.21], [7.072, 2.21, 17.647], [0.779, 7.652, 23.63], [8.432, 2.4, 21.629], [4.588, 0.65, 22.111], [5.59, 4.072, 18.096], [0.81, 3.973, 13.566], [7.022, 0.728, 19.835], [9.838, 0.653, 22.113], [4.387, 0.571, 19.89], [8.738, 2.558, 16.273], [3.045, 9.506, 19.524], [6.029, 7.648, 23.637], [3.175, 5.764, 19.383], [5.761, 0.685, 18.233], [7.176, 9.401, 23.207], [2.954, 2.394, 19.429], [1.517, 2.342, 17.936], [9.598, 0.7, 19.979], [1.926, 5.9, 23.207], [5.703, 9.399, 21.822], [1.925, 2.401, 23.216], [8.464, 4.152, 23.584], [1.894, 4.117, 19.686], [0.772, 0.65, 23.64], [2.29, 5.868, 15.303], [1.824, 0.689, 19.776], [6.341, 0.96, 13.388], [7.081, 4.187, 19.489], [8.463, 0.649, 23.586], [3.809, 7.662, 19.87], [4.435, 4.118, 19.953], [8.149, 6.025, 19.52], [6.021, 0.65, 23.636], [3.266, 9.595, 15.565], [3.214, 0.653, 23.584], [0.776, 4.154, 23.642], [9.841, 7.653, 22.109], [8.168, 2.429, 19.609], [0.15, 7.653, 18.023], [9.84, 4.149, 22.116], [6.881, 4.39, 16.285], [8.431, 5.902, 21.625], [8.468, 7.654, 23.578], [3.184, 5.898, 21.625], [1.925, 9.404, 23.206], [3.181, 2.405, 21.63], [4.588, 4.146, 22.116], [-0.266, 7.803, 16.11], [5.705, 5.896, 21.825], [0.347, 4.205, 18.336], [9.653, 7.608, 19.931], [4.087, 9.794, 17.684], [2.275, 2.427, 14.514], [5.104, 0.297, 16.049], [9.487, 9.431, 18.11], [4.454, 2.384, 17.984], [7.688, 6.37, 15.584], [6.932, 9.657, 17.782], [3.351, 6.357, 15.282], [6.808, 6.108, 17.637], [5.897, 0.914, 10.911], [1.518, 3.194, 14.069], [8.519, 9.309, 16.138], [9.567, 2.469, 18.207], [9.884, 5.862, 15.259], [7.144, 5.665, 16.476], [7.081, 7.653, 19.781], [4.369, 10.776, 13.921], [4.17, 5.361, 17.724], [8.241, 2.726, 14.278], [4.103, 10.025, 16.399], [4.394, 6.841, 15.17]]}, "run_times": ["melt and quench of 2 cells with the learned potential PET-MAD, 64 runs (164 atoms): 2,156 to 4,932 s each on 4 vCPUs (AMD EPYC, Intel Xeon).", "r²SCAN relaxation, 125 runs (164 atoms): 141 to 1,114 s each on 16 vCPUs (AMD EPYC, Intel Xeon).", "HSE06 single point, 4 runs (164 atoms): 451 to 696 s each on 16 vCPUs (AMD EPYC)."]}